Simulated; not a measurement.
{"formula": "LiClO4", "space_group": "Pnma", "property": "relaxed structure and ground state", "method": {"name": "r²SCAN+D4", "program": "dft", "in_general": "The crystal is relaxed with density functional theory in a plane-wave PAW code, using r²SCAN+D4, with spin. That is r²SCAN, a meta-GGA functional, with the D4 correction for dispersion forces. DFT starts from a learned potential's guess (PET-MAD or PET-OMat) where that lies near the starting structure, and from the starting structure too where the guess goes far. A few collinear magnetic orders are tried wherever a moment survives, and the relaxation keeps the starting symmetry unless such an order lowers it. All this is at 0 K, for perfectly ordered crystals, without zero-point energy, spin–orbit coupling or a Hubbard U. D4 adds an attraction between pairs of atoms, whose strength goes by their elements, their numbers of neighbours and their estimated charges, and a term for triples. For many elements the pairs' strength can change abruptly with the number of neighbours, which put steps of up to 40 meV per atom in the energies of their measured crystals as we scaled the cells. Such steps turned up with Be, Na, Mg, K, Ca, Cr, Mn, Fe, Co, Ni, Rb, Sr, Tc, Ru, Pd, In, Sn, Cs, Ba, Eu, Re, Os, Tl and Pb, though seldom with some of them. Smaller ones, of up to about 7 meV per atom, also turned up with some of the other elements, most often Mo and W."}, "values": {"volume_Å3_per_atom": 11.55, "density_g_per_cm3": 2.55, "formation_energy_eV_per_atom": -0.691, "band_gap_eV": 7.06, "least_direct_gap_eV": 7.11, "magnetic_order": "none"}, "structure": {"cell": {"a": 8.623, "b": 6.71, "c": 4.791}, "sites": [["Li", "4a", 0, 0, 0], ["Cl", "4c", 0.1825, 0.25, 0.4659], ["O", "4c", 0.1317, 0.25, 0.7533], ["O", "4c", 0.3515, 0.25, 0.453], ["O", "8d", 0.1274, 0.0729, 0.3294]], "relaxed_in": "r²SCAN+D4", "starting_structure": "a measured one from the Crystallography Open Database", "before_relaxation": {"space_group": "Pnma", "cell": {"a": 8.657, "b": 6.913, "c": 4.832}, "sites": [["Li", "4a", 0, 0, 0], ["Cl", "4c", 0.1826, 0.25, 0.4581], ["O", "4c", 0.129, 0.25, 0.7395], ["O", "4c", 0.3499, 0.25, 0.4533], ["O", "8d", 0.1291, 0.0793, 0.3211]]}}, "measured": ["Measured at an unlisted temperature: a = 8.657 Å, b = 6.913 Å and c = 4.832 Å (Wickleder, Zeitschrift für anorganische und allgemeine Chemie 629, 1466, 2003; COD 1536552). The relaxed volume is 4.1% smaller. In the measured cell, the relaxed fractional coordinates put every atom within 0.08 Å of its measured place."], "notes_on_the_results": {"notes": ["Relaxed LiClO₄: space group Pnma, 24 atoms in the primitive cell, 11.55 Å³ per atom, 2.55 g/cm³", "Neighbours: Li has 6 O (2 at 1.98, 2 at 2.12 and 2 at 2.35 Å) [LiO₆ octahedron, uneven bonds, angles 77 to 103°]. Cl has 4 O (2 at 1.44, 1 at 1.45 and 1 at 1.46 Å). O1 has 1 Cl at 1.45 Å and 2 Li at 2.35 Å. O2 has 1 Cl at 1.46 Å and 2 Li at 2.12 Å. O3 has 1 Cl at 1.44 Å and 1 Li at 1.98 Å. The shortest Li–Li distance is 3.35 Å.", "Formation energy: −0.691 eV per atom, from bcc Li (space group Im-3m), Cl₂ molecules and O₂ molecules.", "Magnetism: no moments survive from a start with parallel spins.", "Band gap (r²SCAN+D4): 7.06 eV, indirect, from the zone-boundary point k = (0, 0.5, 0) to Γ. The least direct gap is 7.11 eV, at Γ. Here k is in the reciprocal axes of the conventional cell."]}, "run_times": {"this_calculation": ["The learned potential PET-MAD, first guess at the structure, which DFT may not use (24 atoms): 15 s on 4 vCPUs (AMD EPYC).", "r²SCAN+D4 single point, 2 runs (24 atoms): 27 s (36 k-points, spin-polarised) and 34 s (144 k-points) on 4 vCPUs (Intel Xeon).", "r²SCAN+D4 relaxation (24 atoms, 36 k-points, 7 steps): 12 s on 16 vCPUs (AMD EPYC).", "r²SCAN+D4 single point with band energies (24 atoms, 36 k-points, bands at 69 k-points): 9 s on 16 vCPUs (Intel Xeon).", "r²SCAN+D4 single point with band energies (24 atoms, 36 k-points, bands at 16 k-points): 14 s on 4 vCPUs (Intel Xeon).", "Together these used 12 vCPU-minutes."]}}